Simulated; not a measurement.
{"step": "cyclo[CCCH(O)CHCH]* → CCHCHCH(C)O*", "face": "Ir(211)", "about": "Part of a network of reactions for the thermal atomic layer deposition of Ir on itself. The slab was cut from the crystal at rev-vdW-DF2's lattice (a = 3.859 Å), and is 8.5 Å thick, with its lowest 50% of atoms held. It has (111) terraces three atoms wide, between (100) steps. In rev-vdW-DF2's tests of this slab with Cl, CO and an adatom, a finer k-mesh than the energies' moved an energy of adsorption by up to 0.008 eV (0.4%), a wider cell (where the site was the same) by 0.009 eV (0.5%), and more held layers by 0.02 eV (1.2%), where the percentages are of those energies' mean size.", "method": "Plane-wave PAW DFT in our DFT code. rev-vdW-DF2 made the structures and vibrations, from starts that learned potentials proposed, and r²SCAN+rVV10, optB88-vdW and RPBE are single points on those structures. optB88-vdW is close kin to rev-vdW-DF2, so their agreement shows little, and RPBE has no dispersion, so it binds large fragments too weakly. A star marks what is adsorbed. Each fragment is alone in its cell on a clean face, where a film that grows is crowded and rough. Energies are electronic, with no zero-point energy unless they say so. The slab is Ir72, with its lowest 36 atoms held, in a cell of 1.09 nm² by 25 Å, with a dipole correction. Its k-mesh is 2×2 shifted for structures and 3×3 shifted for energies, which are extrapolated from a Gaussian smearing of 0.2 eV. Each energy had a search for lower electronic states. rev-vdW-DF2's also tested for a magnet, and the other methods have spin only where it found one. Wavenumbers are with the slab held still, so by the reduced mass the stretch of a bond to one of its atoms is too low, by up to about half where that atom is much the lighter. Reactants and products are each at their lowest found, and apart, from runs that aren't among those timed here. Atoms count as bonded within 1.22 times the sum of their covalent radii plus 0.1 Å, and hollows of different stacking aren't told apart.", "search": "The learned potential PET-MAD began 18 scans and 40 guesses with the bonds half made, and refined the lowest, which it also tried at 24 other places. Another learned potential climbed from 32 copies of the lowest tops. DFT tried 4 of the lowest paths, and a lower one may exist. Moves between sites and conformers are taken to be faster than the step. One calculator jumped between all these structures, which is the likely cause of any warning on its trajectory's energy.", "known_errors": ["Against 15 barriers of small molecules on Ru, Rh, Ir and NiAl, derived from measurements (three are those of functionals that match molecular beams, one of them RPBE), the mean absolute error was 0.41 eV (46% of the mean size) in rev-vdW-DF2, 0.50 (55%) in r²SCAN+rVV10, 0.35 (39%) in optB88-vdW and 0.16 (18%) in RPBE. On average rev-vdW-DF2 put the 7 from the gas 0.56 eV (77%) too low, the 5 splittings on the surface 0.29 eV (31%) too low and the 3 recombinations 0.28 eV (22%) too high. In rev-vdW-DF2, 29 differences between them of over 0.2 eV (0.87 on average) were 58% off, and 86% had the right sign. So rev-vdW-DF2 missed our pass mark (0.2 eV and 25%, with differences under 50% off and 85% right in sign). RPBE met it. Trends between faces are barely tested. No measured case had a halogen, a precursor or a large ligand, or was on Mo or a silicide.", "A random 162 steps were searched again on PET-MAD alone, about three times as hard and from another seed. In rev-vdW-DF2 its top was over 0.1 eV lower (about 14% of a typical barrier) in 24, and that much higher in 11. Only 10 of the lower ones were converged saddles that lead to the products, and those were at most 0.5 eV lower.", "As a test of the program alone, VASP made r²SCAN+rVV10 single points on the same structures for 1099 steps of smaller fragments without spin. Its barriers differed from our DFT code's by a mean 0.004 eV (0.6% of their mean size), and by at most 0.03."], "outcome": "The top is a saddle that was converged on DFT's forces, with a negative curvature along its mode. DFT relaxations from its two sides gave the structures before and after it. Those could stop at 0.05 eV/Å, so either may be a shelf and no true minimum.", "top_above_the_reactants_eV": {"rev-vdW-DF2": 0.83, "r²SCAN+rVV10": 0.86, "optB88-vdW": 0.9, "RPBE": 0.89, "range": "0.07 eV, 8% of their mean size (0.07 eV without RPBE)"}, "reaction_energy_eV": {"rev-vdW-DF2": -0.65, "r²SCAN+rVV10": -0.75, "optB88-vdW": -0.58, "RPBE": -0.58, "range": "0.17 eV, 27% of their mean size (0.17 eV without RPBE)", "signs": "agree"}, "rates": {"about": "By transition-state theory, at kT/h over the highest in free energy of the top and the two sides, with no tunnelling, diffusion or count of equivalent paths. Where two fragments meet, a constant is per site, and is to be multiplied by both coverages. The adsorbate's atoms vibrate harmonically on a rigid slab, with imaginary modes and those under 50 cm⁻¹ raised to that, which understates the entropy of what is loosely bound.", "°C": [200, 300, 400], "forward": {"rev-vdW-DF2_zero_point_change_to_the_top_eV": -0.08, "rev-vdW-DF2_prefactor_over_the_top_at_300_°C_per_s": "8.6e+12", "log10_rate_constant_per_s": {"rev-vdW-DF2": [4.8, 6.3, 7.3], "r²SCAN+rVV10": [4.6, 6.1, 7.1], "optB88-vdW": [4.1, 5.7, 6.8], "RPBE": [4.2, 5.8, 6.9], "range": [0.7, 0.6, 0.5], "range_without_RPBE": [0.7, 0.6, 0.5]}}, "backward": {"rev-vdW-DF2_zero_point_change_to_the_top_eV": -0.05, "rev-vdW-DF2_prefactor_over_the_top_at_300_°C_per_s": "1.1e+13", "log10_rate_constant_per_s": {"rev-vdW-DF2": [-2.2, 0.5, 2.4], "r²SCAN+rVV10": [-3.6, -0.6, 1.4], "optB88-vdW": [-2.2, 0.5, 2.4], "RPBE": [-2.1, 0.6, 2.5], "range": [1.5, 1.2, 1.1], "range_without_RPBE": [1.4, 1.1, 1.0]}}}, "in_rev-vdW-DF2": {"apart": {"cyclo[CCCH(O)CHCH]*": "O to 1 Ir; C to 2 Ir (×2); C to 1 Ir (×2)", "CCHCHCH(C)O*": "C to 3 Ir (×2); C to 1 Ir; O to 1 Ir"}, "along_the_path": {"before": {"eV_against_the_top_on_the_structures_mesh": -0.8, "parting_C4–C5_Å": 1.45, "bonded": "O to 1 Ir; C to 2 Ir (×2); C to 1 Ir (×2)"}, "top": {"eV_against_the_top_on_the_structures_mesh": 0.0, "parting_C4–C5_Å": 1.87, "bonded": "O to 1 Ir; C to 2 Ir; C to 3 Ir; C to 1 Ir (×2)"}, "after": {"eV_against_the_top_on_the_structures_mesh": -1.46, "parting_C4–C5_Å": 2.82, "bonded": "O to 1 Ir; C to 3 Ir (×2); C to 1 Ir"}}, "at_the_top": {"bonds_to_the_slab_Å": {"O1–Ir(s)": [1.99], "C4–Ir(s)": [1.97, 2.02], "C5–Ir(s)": [2.03, 2.11, 2.24], "C6–Ir(s)": [2.3], "C8–Ir(s)": [2.08]}, "own_bonds_Å": {"O1–C2": 1.42, "C2–H3": 1.11, "C2–C4": 1.54, "C4–C5": 1.87, "C5–C6": 1.49, "C6–H7": 1.1, "C2–C8": 1.54, "C6–C8": 1.5, "C8–H9": 1.1}, "bader_charge_e": -1.0, "bader_charges_e": {"O1": -0.91, "C2": 0.55, "H3": 0.05, "C4": -0.26, "C5": -0.37, "C6": -0.08, "H7": 0.07, "C8": -0.1, "H9": 0.05}, "work_function_eV": {"clean": 5.53, "with_it": 5.08}, "d_band_centre_of_the_bonded_atoms_when_clean_eV": -2.1, "largest_move_of_a_slab_atom_Å": 0.19, "wavenumbers_cm-1": "532i 161 183 310 395 409 436 467 501 530 539 623 718 825 890 902 938 973 1008 1046 1133 1202 1227 1247 2874 2965 3000", "structure_Å": "O1 0.00 0.00 1.49; C2 -0.58 1.29 1.62; H3 -0.15 1.71 2.55; C4 -0.24 2.22 0.45; C5 -1.82 3.19 0.24; C6 -2.73 2.56 1.24; H7 -3.14 3.24 2.00; C8 -2.12 1.26 1.67; H9 -2.53 0.83 2.60; Ir(s) -0.45 -1.32 0.08; Ir(s) -1.13 1.99 -1.35; Ir(s) 1.32 2.91 -0.54; Ir(s) -3.25 3.84 -1.36; Ir(s) -0.81 4.73 -0.60; Ir(s) -4.64 2.05 0.05; Ir(s) -2.72 0.18 0.00"}}, "run_times": ["a search for a fragment's poses with the learned potential PET-MAD (81 atoms): 496 s on 16 vCPUs (AMD EPYC).", "a search for a step's saddles with the learned potential PET-MAD (81 atoms): 654 s on 16 vCPUs (AMD EPYC).", "rev-vdW-DF2 search for a saddle and its ends in our DFT code, with the learned potential PET-MAD choosing the steps, 2 runs (81 atoms): 1,144 to 1,171 s each on 16 vCPUs (AMD EPYC, Intel Xeon).", "rev-vdW-DF2 relaxation of a slab in our DFT code (72 atoms): 37 s on 16 vCPUs (AMD EPYC).", "rev-vdW-DF2 single point on a slab in our DFT code, with a search for lower electronic states, 3 runs (72 to 81 atoms): 23 to 974 s each on 16 vCPUs (AMD EPYC, Intel Xeon).", "r²SCAN+rVV10 single point on a slab in our DFT code, with a search for lower electronic states, 2 runs (72 to 81 atoms): 120 to 278 s each on 16 vCPUs (AMD EPYC).", "optB88-vdW single point on a slab in our DFT code, with a search for lower electronic states, 2 runs (72 to 81 atoms): 48 to 187 s each on 16 vCPUs (AMD EPYC, Intel Xeon).", "RPBE single point on a slab in our DFT code, with a search for lower electronic states, 2 runs (72 to 81 atoms): 37 to 140 s each on 16 vCPUs (AMD EPYC, Intel Xeon).", "searches for saddles and their ends with a learned potential, and not DFT (81 atoms): 15 s on one shared H100.", "rev-vdW-DF2 force constants of an adsorbate by finite differences in our DFT code, 2 runs (81 atoms): 629 to 779 s each on 16 vCPUs (AMD EPYC, Intel Xeon)."]}